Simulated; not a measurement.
{"formula": "MgTi2Ni3", "space_group": "P4/mmm", "property": "magnetic ordering temperature, exchange couplings and magnons", "method": {"name": "r²SCAN linear response, with a classical Monte Carlo", "program": "The DFT code and UppASD 6.0.2"}, "notes": ["The spins are turned slightly, with all the electrons free to relax, and the energy is mapped on E = −Σ J e·e over pairs of unit vectors, so a positive J favours parallel spins.", "The model leaves out anisotropy, which can hold a collinear order against a small gain.", "The Curie–Weiss temperature is much rougher than an ordering temperature, and can have the wrong sign where couplings compete.", "A coupling's neighbours are the number of such pairs that an atom of its first site has, on average.", "An element's sites are numbered as they come in the structure."], "caution": "Some of these results are doubtful; see the notes after them.", "values": {"neel_temperature_K": null, "mean_field_temperature_K": null, "curie_weiss_temperature_K": -157, "model_keeps_the_order": false, "magnon_bandwidth_meV": null, "mean_spins_with_what_they_induce_μB": {"Ni1": 0.77}, "chief_couplings": [{"pair": "Ni1–Ni1", "distance_Å": 3.01, "neighbours": 4, "spins": "opposed", "J_meV": -9.9}, {"pair": "Ni1–Ni1", "distance_Å": 4.26, "neighbours": 4, "spins": "parallel", "J_meV": 2.5}, {"pair": "Ni1–Ni1", "distance_Å": 6.02, "neighbours": 4, "spins": "parallel", "J_meV": -3.0}, {"pair": "Ni1–Ni1", "distance_Å": 6.73, "neighbours": 8, "spins": "opposed", "J_meV": -0.6}, {"pair": "Ni1–Ni1", "distance_Å": 8.52, "neighbours": 4, "spins": "parallel", "J_meV": 0.45}, {"pair": "Ni1–Ni1", "distance_Å": 9.03, "neighbours": 4, "spins": "opposed", "J_meV": 0.9}, {"pair": "Ni1–Ni1", "distance_Å": 9.15, "neighbours": 2, "spins": "parallel", "J_meV": -0.7}, {"pair": "Ni1–Ni1", "distance_Å": 10.96, "neighbours": 8, "spins": "parallel", "J_meV": 0.2}]}, "structure": {"cell": {"a": 3.011, "c": 9.154}, "sites": [["Mg", "1a", 0, 0, 0], ["Ti", "2g", 0, 0, 0.3354], ["Ni", "1d", 0.5, 0.5, 0.5], ["Ni", "2h", 0.5, 0.5, 0.1985]], "relaxed_in": "r²SCAN", "starting_structure": "a calculated one from the Alexandria database"}, "ground_state": {"method": "r²SCAN", "program": "dft", "energy_above_hull_meV_per_atom": 37, "magnetic_order": "antiferromagnetic"}, "notes_on_the_results": {"notes": ["The state that began with all its spins parallel has lost its moments, and lies 16 meV per spin above this order in r²SCAN, which is far less than parallel spins do in the model. So its spins don't follow the model, and none of these values can be relied on.", "In this calculation it is a metal.", "All of one atom's couplings add up to: Ni1 +37.2 meV. In such a sum each counts as positive where it favours this order. The model fades them out between 12 and 24 Å, and each sum is of the faded ones, though the chief couplings are given whole. In the model, parallel spins lie 39 meV per spin above this order, with the structure held.", "Cooled in UppASD, the model ends in a spiral or canted state, 1.1 meV per spin below this order. That gain is 5.6% of the cooled state's energy. In that state the Ni1–Ni1 pairs at 3.01 Å that are opposed in this order have a mean cosine of −0.92, and the Ni1–Ni1 pairs at 6.02 Å that are parallel in this order have a mean cosine of +0.73.", "In a classical Monte Carlo (UppASD) the cooled state orders at 35 K, against 152 K in mean field. Since that state isn't the collinear order that was calculated, neither of its temperatures is given as a value. Couplings from small turns may not hold so far from the calculated order, so they suggest only that turning some spins would lower it. In one direction its order has next to no stiffness, since its layers or chains are hardly coupled or since couplings cancel, and a lone layer or chain of such spins never quite orders. So the Monte Carlo's figure is only an estimate: the temperature at which the order spreads across the finite sample that was simulated, or across one of its layers. Whether and where the real crystal orders would depend on its anisotropy and on quantum fluctuations, which are left out.", "The response is on a k-mesh of 512 points, with a smearing of 0.1 eV.", "A metal's distant couplings converge slowly. In our test on 142 metals of up to 16 atoms, by the force theorem, a k-mesh 1.5 times as fine, with the couplings faded out by 36 Å, changed the mean-field temperature by a median 1%. It changed those stiffnesses and magnon speeds that we would give as values by a median 3%, and one in ten by over 14%, and it reversed the order's stability against small turns in 9 of the metals.", "The remaining notes are on the crystal's structure and ground state.", "Only some starts reach its moments, and DFT often gives such a metal moments that the real one lacks, so this one's may not be real."]}, "run_times": {"this_property": ["r²SCAN single point (12 atoms, 100 k-points, spin-polarised, light settings): 10 s on 4 vCPUs (AMD EPYC).", "r²SCAN single point with exchange couplings (12 atoms, 512 k-points, spin-polarised): 16 min on 8 vCPUs (Intel Xeon).", "UppASD, classical Heisenberg Monte Carlo temperature scan with the model's ground state (2 spins and 724 couplings per cell, supercells of some thousands of spins): 9.6 min on 2 vCPUs (AMD EPYC).", "Together these used 2.5 vCPU-hours."]}}